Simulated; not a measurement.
{"material": "amorphous SiO₂/largely crystalline HfO₂ with an oxide layer of 50% Hg and 50% Lu", "family": "dipole layers between amorphous silica and largely crystalline hafnia", "design": {"dopant": "Lu", "codopant": "Hg", "share": 50}, "added_cations_1e14_per_cm2": {"Hg": 3.63, "Lu": 3.63}, "method": "Learned potentials made this structure. NEP89 quenched the two films, and PET-MAD relaxed them, and then, with every mass set to 25 u, melted the middle of the stack at 5000 K, held it at 3200 K for 4.5 ps, cooled it to 1400 K in 9 ps and then to 100 K, and relaxed it. r²SCAN at 500 eV (PAW, Γ point, dipole correction) then relaxed it for up to 12 steps, towards 0.12 eV/Å. Atoms tagged 0 stayed where the potentials put them, and those tagged 2 moved as one body. The undoped stacks' and crystalline oxides' values were calculated beforehand in the DFT code, with the same PAW files. A threshold shift is the vacuum step of a blank, which is the same stack with a layer of HfO₂, less this stack's.", "check_against_measurements": "This method missed its check: for six elements, differences between mean shifts were 0.32 V off, where 0.25 was allowed and predicting no change gives 0.44. That supports a large change's direction, and not its size. The other quantities are unchecked. No measured shift was compared for Hg. No measured shift was compared for Lu.", "limits": "There is no silicon channel, gate metal or fixed charge, and the layer was put at the interface by hand. The potentials have no explicit long-range electrostatics. PET-MAD's energies favour large dipoles more than r²SCAN's do, so it probably exaggerates differences between layers. The slab's free faces can set its gap. The melt's height is fixed by an assumed volume for each oxide, which the added thickness mostly repeats.", "note": "This is one small glass. Its step scatters from glass to glass by 0.6 to 1.2 V, depending on the layer, so only the mean of many is a prediction. A state's shares are as the DFT code divides it among the atoms, and another division would give other shares.", "zero_of_the_shifts": "The blank only adds HfO₂ to HfO₂, which should shift nothing, yet its vacuum step lies 0.26 ± 0.05 V from that of the stack with no layer, for an unknown cause. So the zero of these shifts is unsure by about that much, and those from the blank were mostly more negative than the measured ones.", "r2SCAN": {"vacuum_step_hafnia_less_silica_eV": -1.541, "slab_gap_eV": 1.366, "highest_filled_state_shares": {"Si": 0.02, "O": 0.92, "Hf": 0.0, "Lu": 0.03, "Hg": 0.03}, "lowest_empty_state_shares": {"Si": 0.03, "O": 0.48, "Hf": 0.01, "Lu": 0.01, "Hg": 0.47}, "threshold_shift_V": -0.861, "largest_force_left_eV_per_angstrom": 0.356, "dopants": {"Hg": {"effective_coordination_number": 2.67, "oxygen_bond_angstrom": 2.127, "share_of_its_oxygens_on_Si": 0.78, "share_of_its_oxygens_on_Hf": 0.22}, "Lu": {"effective_coordination_number": 6.2, "oxygen_bond_angstrom": 2.241, "share_of_its_oxygens_on_Si": 0.35, "share_of_its_oxygens_on_Hf": 0.69}}, "Si_O_Si_bridges": 41, "oxygens_on_one_Si": 14, "O_O_bonds": 0}, "structure_from_the_learned_potentials": {"cell_angstrom": [10.5, 10.5, 29.0], "elements": "Si O O O O O Si Si Si O O Si O O O O Si O Si O O Si Si O O O Si O O Si O O Si Si O Si O Si O O Si Si Si O O O O O Si O O O O O O O O O Si O O O Si O Si O Si O O O Si O Hf Hf Hf O O O O O O O O O O O O Hf Hf Hf O O Hf Hf Hf O Hf Hf O Hf Hf O O O O O Hf O O O Hf Hf O Hf O O O Hf O Hf O O O O O O O O Hf O O O O O O Hf Hf Hf O Hf O O O O Lu O O O O O Hg Hg O Hg O Lu O Hg O O Lu Lu", "tags": "111000101110100101011000000101000111100011001001010100101011011010010101222211222112211111121122212121211122111121112212211112222212212122211122111111111111111111", "positions_angstrom": [[7.491, 5.256, 10.91], [8.78, 5.152, 9.866], [6.335, 1.392, 10.312], [1.648, 9.165, 5.568], [3.771, 7.743, 5.19], [7.476, 1.032, 5.831], [2.537, 4.696, 13.615], [8.667, 5.42, 8.244], [6.771, 5.07, 13.857], [1.733, 1.807, 11.334], [2.786, 6.264, 13.633], [5.131, 8.196, 5.977], [8.943, 10.12, 14.168], [7.151, 5.95, 8.124], [3.136, 3.356, 7.133], [7.063, 6.811, 10.873], [9.757, 3.975, 6.222], [7.778, 4.852, 12.481], [4.71, 3.02, 7.105], [3.68, 3.742, 14.239], [2.083, 3.933, 9.517], [0.182, 9.459, 6.184], [2.316, 7.725, 5.886], [6.136, 0.165, 7.853], [9.752, 8.157, 5.847], [8.655, 4.036, 7.41], [6.038, 0.501, 6.294], [2.009, 9.813, 10.405], [9.465, 2.635, 5.417], [2.521, 3.189, 10.95], [4.958, 1.707, 6.167], [1.26, 6.576, 5.467], [10.224, 6.617, 6.032], [3.442, 9.087, 10.696], [1.104, 4.367, 14.451], [5.513, 2.802, 10.182], [6.228, 8.617, 12.62], [5.891, 5.716, 7.135], [1.317, 1.88, 8.435], [0.708, 3.971, 6.939], [5.996, 10.477, 9.498], [4.637, 0.333, 16.118], [0.189, 0.71, 8.594], [9.818, 6.382, 7.603], [0.415, 10.215, 12.519], [0.458, 9.828, 7.76], [9.933, 0.17, 5.468], [6.396, 4.126, 10.474], [9.016, 1.282, 6.184], [10.351, 7.904, 13.727], [6.062, 6.858, 5.961], [10.303, 0.52, 10.128], [9.345, 1.273, 7.805], [4.539, 5.926, 8.027], [3.553, 7.68, 9.838], [2.402, 7.455, 7.496], [8.762, 8.685, 11.838], [9.585, 5.311, 5.294], [1.043, 0.347, 11.177], [4.117, 2.85, 10.992], [4.741, 8.423, 7.548], [3.522, 8.796, 12.241], [9.699, 9.241, 13.04], [5.104, 2.772, 8.65], [7.208, 8.365, 11.39], [5.697, 9.625, 5.471], [1.774, 3.389, 8.004], [2.186, 4.258, 12.081], [5.662, 4.224, 6.536], [3.361, 1.33, 16.022], [3.788, 7.325, 8.303], [4.496, 10.103, 9.964], [4.452, 4.578, 23.37], [7.952, 9.831, 23.388], [6.202, 1.914, 22.273], [7.952, 0.799, 21.996], [2.728, 2.261, 20.18], [4.65, 7.325, 18.182], [6.203, 8.536, 23.757], [4.453, 3.325, 21.785], [7.955, 8.58, 21.803], [4.552, 2.428, 18.145], [2.868, 4.333, 16.685], [6.2, 5.726, 23.803], [6.198, 0.48, 23.809], [6.136, 9.95, 19.745], [6.242, 2.158, 20.17], [4.418, 8.712, 19.644], [4.485, 3.568, 19.757], [6.334, 6.226, 18.425], [6.251, 7.433, 20.18], [4.452, 0.798, 21.988], [9.749, 6.24, 18.461], [1.177, 3.778, 19.747], [4.451, 9.832, 23.385], [0.951, 0.799, 21.989], [0.952, 4.58, 23.376], [8.002, 3.641, 19.736], [4.454, 8.578, 21.802], [6.264, 1.026, 18.392], [7.95, 4.578, 23.374], [2.966, 4.804, 19.621], [2.702, 0.482, 23.806], [4.963, 9.699, 15.007], [0.82, 10.449, 18.01], [1.095, 2.551, 18.159], [2.703, 7.168, 22.282], [9.698, 3.286, 23.749], [9.616, 2.182, 20.02], [7.724, 2.496, 18.098], [4.549, 3.382, 15.995], [0.955, 8.94, 19.569], [9.705, 8.538, 23.759], [7.979, 8.929, 19.626], [9.778, 4.745, 19.958], [9.745, 2.494, 16.486], [7.952, 6.054, 21.99], [9.701, 1.917, 22.277], [2.794, 9.949, 19.654], [9.703, 7.169, 22.284], [2.704, 5.727, 23.803], [9.848, 5.239, 16.452], [9.698, 9.992, 19.855], [9.68, 7.46, 20.147], [5.901, 1.401, 16.228], [2.703, 3.287, 23.741], [0.947, 3.326, 21.791], [9.703, 0.482, 23.81], [2.702, 1.915, 22.272], [7.951, 3.326, 21.788], [3.084, 7.675, 16.049], [9.702, 5.727, 23.803], [0.953, 6.051, 21.989], [4.6, 10.238, 17.678], [0.952, 8.577, 21.802], [9.708, 1.125, 18.246], [0.952, 9.833, 23.384], [6.202, 7.169, 22.282], [6.2, 3.284, 23.742], [0.803, 3.863, 16.492], [5.662, 4.79, 17.051], [6.148, 4.756, 19.847], [4.453, 6.051, 21.985], [2.702, 8.539, 23.756], [2.687, 1.046, 18.236], [5.559, 6.015, 13.553], [8.003, 10.451, 18.054], [0.962, 5.099, 18.192], [6.414, 3.682, 14.683], [8.047, 5.033, 18.201], [8.131, 1.906, 12.667], [6.972, 9.925, 14.481], [0.784, 7.631, 18.057], [1.435, 7.936, 15.01], [7.879, 5.691, 14.891], [4.384, 7.722, 13.788], [7.956, 7.532, 18.136], [9.866, 5.676, 14.041], [2.698, 7.495, 20.097], [6.975, 9.315, 10.058], [2.711, 6.408, 17.823], [7.986, 3.915, 16.336]]}, "structure_after_r2SCAN": {"cell_angstrom": [10.5, 10.5, 29.0], "elements": "Si O O O O O Si Si Si O O Si O O O O Si O Si O O Si Si O O O Si O O Si O O Si Si O Si O Si O O Si Si Si O O O O O Si O O O O O O O O O Si O O O Si O Si O Si O O O Si O Hf Hf Hf O O O O O O O O O O O O Hf Hf Hf O O Hf Hf Hf O Hf Hf O Hf Hf O O O O O Hf O O O Hf Hf O Hf O O O Hf O Hf O O O O O O O O Hf O O O O O O Hf Hf Hf O Hf O O O O Lu O O O O O Hg Hg O Hg O Lu O Hg O O Lu Lu", "tags": "111000101110100101011000000101000111100011001001010100101011011010010101222211222112211111121122212121211122111121112212211112222212212122211122111111111111111111", "positions_angstrom": [[7.594, 5.322, 10.835], [8.876, 5.168, 9.836], [6.452, 1.474, 10.291], [1.648, 9.165, 5.568], [3.771, 7.743, 5.19], [7.476, 1.032, 5.831], [2.822, 4.832, 13.524], [8.667, 5.42, 8.244], [7.189, 5.297, 13.734], [1.832, 1.925, 11.308], [2.958, 6.418, 13.519], [5.131, 8.196, 5.977], [8.951, 10.654, 13.961], [7.151, 5.95, 8.124], [3.136, 3.356, 7.133], [7.267, 6.914, 10.876], [9.757, 3.975, 6.222], [7.998, 4.895, 12.356], [4.71, 3.02, 7.105], [4.029, 3.969, 14.167], [2.14, 3.971, 9.491], [0.182, 9.459, 6.184], [2.316, 7.725, 5.886], [6.136, 0.165, 7.853], [9.752, 8.157, 5.847], [8.655, 4.036, 7.41], [6.038, 0.501, 6.294], [2.144, 9.898, 10.415], [9.465, 2.635, 5.417], [2.649, 3.276, 10.906], [4.958, 1.707, 6.167], [1.26, 6.576, 5.467], [10.224, 6.617, 6.032], [3.557, 9.128, 10.703], [1.418, 4.513, 14.397], [5.605, 2.867, 10.148], [6.408, 8.676, 12.617], [5.891, 5.716, 7.135], [1.317, 1.88, 8.435], [0.708, 3.971, 6.939], [6.103, 10.548, 9.496], [5.038, 0.65, 16.106], [0.189, 0.71, 8.594], [9.818, 6.382, 7.603], [0.607, 10.41, 12.543], [0.458, 9.828, 7.76], [9.933, 0.17, 5.468], [6.456, 4.227, 10.429], [9.016, 1.282, 6.184], [10.297, 8.41, 14.099], [6.062, 6.858, 5.961], [10.388, 0.54, 10.153], [9.345, 1.273, 7.805], [4.539, 5.926, 8.027], [3.598, 7.72, 9.846], [2.402, 7.455, 7.496], [8.927, 8.857, 11.918], [9.585, 5.311, 5.294], [1.189, 0.462, 11.133], [4.232, 2.908, 10.996], [4.741, 8.423, 7.548], [3.672, 8.89, 12.258], [9.84, 9.562, 13.05], [5.104, 2.772, 8.65], [7.399, 8.472, 11.37], [5.697, 9.625, 5.471], [1.774, 3.389, 8.004], [2.38, 4.374, 12.028], [5.662, 4.224, 6.536], [3.821, 1.724, 16.01], [3.788, 7.325, 8.303], [4.64, 10.124, 10.006], [4.92, 5.078, 23.303], [8.42, 10.33, 23.321], [6.67, 2.414, 22.206], [8.42, 1.298, 21.929], [3.176, 2.743, 20.084], [5.076, 7.795, 18.076], [6.672, 9.036, 23.69], [4.921, 3.825, 21.718], [8.424, 9.08, 21.736], [5.041, 2.888, 18.032], [3.262, 4.727, 16.625], [6.668, 6.225, 23.736], [6.667, 0.979, 23.742], [6.605, 10.436, 19.702], [6.696, 2.645, 20.091], [4.874, 9.195, 19.576], [4.926, 4.015, 19.699], [6.769, 6.726, 18.349], [6.712, 7.916, 20.078], [4.92, 1.298, 21.921], [10.197, 6.721, 18.431], [1.598, 4.237, 19.683], [4.92, 10.332, 23.318], [1.42, 1.299, 21.922], [1.42, 5.079, 23.309], [8.438, 4.117, 19.689], [4.922, 9.078, 21.735], [6.736, 1.471, 18.342], [8.419, 5.078, 23.307], [3.417, 5.254, 19.504], [3.17, 0.982, 23.739], [5.12, 9.899, 15.067], [1.278, 10.887, 17.945], [1.45, 2.984, 18.084], [3.172, 7.668, 22.216], [10.167, 3.786, 23.682], [10.081, 2.681, 19.973], [8.19, 2.957, 18.042], [4.846, 3.802, 15.998], [1.418, 9.412, 19.528], [10.173, 9.038, 23.692], [8.435, 9.399, 19.573], [10.223, 5.234, 19.914], [10.091, 2.94, 16.304], [8.421, 6.553, 21.923], [10.169, 2.416, 22.21], [3.243, 10.432, 19.633], [10.172, 7.669, 22.217], [3.172, 6.227, 23.736], [10.262, 5.717, 16.362], [10.156, 10.505, 19.789], [10.139, 7.97, 20.071], [6.405, 1.589, 16.115], [3.171, 3.786, 23.674], [1.416, 3.826, 21.724], [10.171, 0.981, 23.743], [3.17, 2.415, 22.205], [8.42, 3.826, 21.721], [3.351, 7.883, 15.868], [10.17, 6.226, 23.736], [1.422, 6.551, 21.922], [5.024, 10.655, 17.695], [1.421, 9.077, 21.735], [10.163, 1.549, 18.261], [1.42, 10.333, 23.317], [6.671, 7.669, 22.215], [6.669, 3.784, 23.676], [1.17, 4.275, 16.443], [6.176, 5.204, 16.82], [6.55, 5.23, 19.715], [4.922, 6.551, 21.918], [3.17, 9.039, 23.689], [3.114, 1.506, 18.208], [5.845, 6.09, 13.656], [8.459, 10.898, 17.993], [1.371, 5.54, 18.124], [7.027, 3.8, 14.553], [8.488, 5.537, 18.186], [8.246, 2.114, 14.218], [7.088, 9.802, 14.413], [1.241, 8.094, 18.003], [1.6, 8.326, 15.085], [8.313, 6.015, 14.663], [4.527, 7.802, 13.805], [8.397, 8.014, 18.059], [10.366, 6.01, 13.959], [3.156, 7.968, 19.989], [7.145, 9.425, 10.066], [3.11, 6.86, 17.85], [8.411, 4.47, 16.359]]}, "run_times": ["melt and quench of 2 cells with the learned potential PET-MAD, 64 runs (162 atoms): 2,402 to 5,779 s each on 4 vCPUs (AMD EPYC, Intel Xeon).", "r²SCAN relaxation, 122 runs (162 atoms): 155 to 1,559 s each on 16 vCPUs (AMD EPYC, Intel Xeon).", "HSE06 single point, 3 runs (162 atoms): 502 to 911 s each on 16 vCPUs (AMD EPYC, Intel Xeon)."]}